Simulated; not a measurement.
{"series": "Capture at the levels of Li_Ga–Sn_Ga in wurtzite GaN", "what_changes": "the charge", "about": "These values are gathered from the members' own records, and the series may have further members that aren't given here. A pair of members is compared in the methods that have both. The methods disagree on it if two put it in opposite orders, each by more than any stated margin, and it's otherwise too close to tell if one is within that margin. Signs are counted likewise. A percentage is null where the mean size is within the margin. Agreement between methods doesn't show that they're right.", "quantities": [{"quantity": "the level above the valence band, in eV", "methods_and_checks": ["DFT, in supercells of 120 to 224 sites, with the screened hybrid HSE06, r²SCAN with 1/ε∞ of exact exchange (DD-r²SCAN), the middle-range hybrid HISS and plain r²SCAN. Each has its own band edges and its own curves, along the line between the two charges' minima. A small v is a vacancy. HSE06's levels passed their lab check, missing 55 measured ones, mostly in Si, Ge and GaN, by 0.13 eV on average (10% of the gap), while HISS's and r²SCAN's failed it. HSE06's differences within a host missed by 0.14 eV, nearly their own mean size, its only three in oxides were about 0.4 eV too shallow, and no gate oxide or silicon nitride was checked."], "members": [{"member": "(+1/0)", "note": "Its own record has further notes. It's outside the gap in r²SCAN.", "HSE06": 0.27, "DD-r²SCAN": 0.56, "r²SCAN": -0.12}, {"member": "(0/-1)", "note": "Its own record has further notes.", "HSE06": 0.82, "DD-r²SCAN": 1.1, "HISS": 1.24, "r²SCAN": 0.38}]}, {"quantity": "the mean of the two charges' relaxation energies, in eV", "methods_and_checks": ["DFT, in supercells of 120 to 224 sites, with the screened hybrid HSE06, r²SCAN with 1/ε∞ of exact exchange (DD-r²SCAN), the middle-range hybrid HISS and plain r²SCAN. Each has its own band edges and its own curves, along the line between the two charges' minima. A small v is a vacancy. These missed their lab check: 20 in HSE06, mostly in GaN, were too large by 0.17 eV on average (53% of their mean), as an offset and not a factor, though changes within a host were good to 28%."], "members": [{"member": "(+1/0)", "note": "Its own record has further notes. HSE06's and DD-r²SCAN's rest on an extended curve. In HSE06, DD-r²SCAN and HISS Li_Ga–Sn_Ga(0) changes its electronic state on the way to the conduction band, probably as its remaining hole hops to the carrier's atom.", "HSE06": 0.62, "DD-r²SCAN": 0.7, "HISS": 0.83}, {"member": "(0/-1)", "note": "Its own record has further notes. r²SCAN's rests on an extended curve.", "HSE06": 0.66, "DD-r²SCAN": 0.72, "HISS": 0.86, "r²SCAN": 0.38}], "agreement": {"margin": 0.03, "all methods": {"on_each_member's_sign": {"agree": 2, "disagree": 0}, "on_each_pair's_order": {"agree": 0, "disagree": 0}}, "DD-r²SCAN against HSE06": {"on_each_member's_sign": {"agree": 2, "disagree": 0}, "on_each_pair's_order": {"agree": 0, "disagree": 0}, "mean_difference": 0.07, "mean_absolute_difference_as_percent_of_the_mean_size": 10.9, "mean_absolute_difference_in_changes_between_members_as_percent_of_their_mean_size": 50.0}, "HISS against HSE06": {"on_each_member's_sign": {"agree": 2, "disagree": 0}, "on_each_pair's_order": {"agree": 0, "disagree": 0}, "mean_difference": 0.205, "mean_absolute_difference_as_percent_of_the_mean_size": 32.0, "mean_absolute_difference_in_changes_between_members_as_percent_of_their_mean_size": 25.0}}}, {"quantity": "the classical barrier to capturing an electron, in eV, where the level is in the gap and the curves give one under 2.5", "methods_and_checks": ["DFT, in supercells of 120 to 224 sites, with the screened hybrid HSE06, r²SCAN with 1/ε∞ of exact exchange (DD-r²SCAN), the middle-range hybrid HISS and plain r²SCAN. Each has its own band edges and its own curves, along the line between the two charges' minima. A small v is a vacancy. These missed their lab check: half of 16 in HSE06 were 0.12 to 2.3 eV where the measured activation energy is under 0.09, so a high one doesn't show that the real capture is slow."], "members": [{"member": "(+1/0)", "note": "Its own record has further notes. HSE06's is 1.3 to 1.8, by whether the extension is straight or follows the carrier's eigenvalue, whose 1.3 is usually the nearer. HISS's rests on an extended curve. In HSE06 and HISS Li_Ga–Sn_Ga(0) changes its electronic state on the way to the conduction band, probably as its remaining hole hops to the carrier's atom."}, {"member": "(0/-1)", "note": "Its own record has further notes."}]}, {"quantity": "the classical barrier to capturing a hole, in eV, where the level is in the gap and the curves give one under 2.5", "methods_and_checks": ["DFT, in supercells of 120 to 224 sites, with the screened hybrid HSE06, r²SCAN with 1/ε∞ of exact exchange (DD-r²SCAN), the middle-range hybrid HISS and plain r²SCAN. Each has its own band edges and its own curves, along the line between the two charges' minima. A small v is a vacancy. These missed their lab check: half of 16 in HSE06 were 0.12 to 2.3 eV where the measured activation energy is under 0.09, so a high one doesn't show that the real capture is slow."], "members": [{"member": "(+1/0)", "note": "Its own record has further notes. DD-r²SCAN's rests on an extended curve.", "HSE06": 0.05, "DD-r²SCAN": 0.0, "HISS": 0.0}, {"member": "(0/-1)", "note": "Its own record has further notes. HSE06's, HISS's and r²SCAN's rest on an extended curve.", "HSE06": 0.03, "HISS": 0.07, "r²SCAN": 0.01}], "agreement": {"margin": 0.03, "all methods": {"on_each_member's_sign": {"agree": 0, "disagree": 0, "too_close_to_tell": 2}, "on_each_pair's_order": {"agree": 0, "disagree": 0}}, "HISS against HSE06": {"on_each_member's_sign": {"agree": 0, "disagree": 0, "too_close_to_tell": 2}, "on_each_pair's_order": {"agree": 0, "disagree": 0}, "mean_difference": -0.005, "mean_absolute_difference_as_percent_of_the_mean_size": 112.5, "mean_absolute_difference_in_changes_between_members_as_percent_of_their_mean_size": null}}}]}